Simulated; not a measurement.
{"formula": "SrPdZn2Si", "space_group": "Imm2", "property": "plasma frequency and Fermi velocity", "method": {"name": "r²SCAN", "program": "The DFT code and BoltzTraP2 26.3.1", "known_error": "In our tests on 28 metals, its plasma frequencies missed the measured ones by 13% in the median and were mostly too high, most of all in the magnets Fe and FeSn, at 1.7 and 2.6 times the measured."}, "notes": ["BoltzTraP2 interpolated the bands from 320 irreducible k-points. The sums over the Fermi surface are at 300 K, without spin–orbit coupling. The plasma frequency is Drude's, unscreened. All electrons are taken to have one mean free path λ, which isn't calculated. Correlations that make electrons heavier are left out."], "values": {"plasma_frequency_eV": 4.97, "rms_fermi_velocity_1e5_m_per_s": 6.52, "resistivity_times_mean_free_path_1e-16_ohm_m2": 14.6, "lowest_plasma_frequency_eV": 4.4, "highest_plasma_frequency_eV": 5.34, "resistivity_times_mean_free_path_along_best_axis_1e-16_ohm_m2": 12.9, "resistivity_times_mean_free_path_along_worst_axis_1e-16_ohm_m2": 17.7}, "structure": {"cell": {"a": 4.338, "b": 4.39, "c": 10.114}, "sites": [["Sr", "2a", 0, 0, 0], ["Pd", "2b", 0, 0.5, 0.2617], ["Zn", "2a", 0, 0, 0.619], ["Zn", "2b", 0, 0.5, 0.7523], ["Si", "2a", 0, 0, 0.3696]], "relaxed_in": "r²SCAN", "starting_structure": "a calculated one from the Alexandria database"}, "ground_state": {"method": "r²SCAN", "program": "dft", "energy_above_hull_meV_per_atom": 60, "magnetic_order": "none"}, "notes_on_the_results": {"notes": ["The plasma frequency is 5.34 eV along c, 5.12 along b and 4.40 along a, with a root mean square of 4.97. On their own k-mesh, these sums have 0.43 states per eV and atom at the Fermi level.", "The resistivity times λ is 12.9 × 10⁻¹⁶ Ω m² along b, 13.9 along c and 17.7 along a, with a harmonic mean of 14.6."]}, "run_times": {"this_property": ["r²SCAN single point with band energies, 3 runs (5 atoms, 480 k-points): from 19 s (bands at 152 k-points) to 33 s (bands at 320 k-points) on 4 vCPUs (AMD EPYC), summing to 75 s.", "BoltzTraP2, band interpolation and Boltzmann transport, 2 runs (5 atoms, 4 bands): 10 s (152 irreducible k-points) and 10 s (320 irreducible k-points) on 4 vCPUs (AMD EPYC).", "Together these used 6.3 vCPU-minutes."]}}